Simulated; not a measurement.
{"formula": "Hg3AsS4Br", "space_group": "P6_3mc", "property": "relaxed structure and ground state", "method": {"name": "BLYP", "program": "dft", "in_general": "The crystal is relaxed with density functional theory in a plane-wave PAW code, using BLYP, a GGA functional, with spin. DFT starts from a learned potential's guess (PET-MAD or PET-OMat) where that lies near the starting structure, and from the starting structure too where the guess goes far. A few collinear magnetic orders are tried wherever a moment survives, and the relaxation keeps the starting symmetry unless such an order lowers it. All this is at 0 K, for perfectly ordered crystals, without zero-point energy, spin–orbit coupling, a Hubbard U or long-range dispersion forces."}, "structure": {"cell": {"a": 7.724, "c": 19.701}, "sites": [["Hg", "6c", 0.5, 0.5, 0], ["As", "2a", 0, 0, -0.0053], ["S", "2b", "1/3", "2/3", 0.061], ["S", "6c", 0.1512, 0.8488, 0.4358], ["Br", "2b", "1/3", "2/3", 0.6021]], "relaxed_in": "BLYP", "starting_structure": "a measured one from the Crystallography Open Database", "before_relaxation": {"space_group": "P6_3mc", "cell": {"a": 7.43, "c": 9.364}, "sites": [["Hg", "6c", 0.4954, 0.5046, 0], ["As", "2a", 0, 0, 0.018], ["S", "2b", "1/3", "2/3", 0.137], ["S", "6c", 0.1488, 0.8512, 0.3852], ["Br", "2b", "1/3", "2/3", 0.7216]]}}, "values": {"volume_Å3_per_atom": 56.55, "density_g_per_cm3": 2.89, "formation_energy_eV_per_atom": -0.103, "band_gap_eV": 1.79, "least_direct_gap_eV": 1.79, "magnetic_order": "none"}, "measured": ["The calculation began from the structure of COD 4321634 (Inorganic Chemistry, 2000, doi:10.1021/ic0003527)."], "notes_on_the_results": {"notes": ["Relaxed Hg₃AsS₄Br: space group P6_3mc, 18 atoms in the primitive cell, 56.55 Å³ per atom, 2.89 g/cm³", "Neighbours: Hg has 3 S (1 at 2.53 and 2 at 2.66 Å) and 1 Br at 3.00 Å [HgS₃Br, with angles of 92, 105, 110 and 124°]. As has 3 S at 2.33 Å [AsS₃ trigonal pyramid]. S1 has 3 Hg at 2.53 Å. S2 has 1 As at 2.33 Å and 2 Hg at 2.66 Å. Br has 3 Hg at 3.00 Å. The shortest Hg–Hg distance is 3.86 Å.", "The strongest bonds, judged by their lengths, form layers, and the shortest contact between those is S–Br at 7.63 Å.", "DFT ends in this structure from a learned potential's guess, which lay near the starting structure.", "Formation energy: −0.103 eV per atom, from solid Hg (space group R-3m), grey As (space group R-3m), orthorhombic S₈ (space group Fddd) and solid Br₂ (space group Cmce).", "Magnetism: no moments survive from a start with parallel spins.", "Band gap (BLYP): 1.79 eV, direct, at Γ."]}, "run_times": {"this_calculation": ["The learned potential PET-MAD, first guess at the structure, which DFT may not use (18 atoms): 10 s on 4 vCPUs (AMD EPYC).", "BLYP single point (18 atoms, 3×3×3 k-mesh, spin-polarised): 25 s on 4 vCPUs (AMD EPYC).", "BLYP relaxation, unconverged (18 atoms, 3×3×3 k-mesh, 30 steps): 5.2 min on 4 vCPUs (Intel Xeon).", "BLYP relaxation (18 atoms, 18 k-points, 2 steps): 37 s on 4 vCPUs (AMD EPYC).", "BLYP relaxation (18 atoms, 50 k-points, 2 steps): 28 s on 16 vCPUs (AMD EPYC).", "BLYP single point with band energies (18 atoms, 18 k-points, bands at 34 k-points): 26 s on 16 vCPUs (AMD EPYC).", "BLYP single point with band energies (18 atoms, 18 k-points, bands at 3 k-points): 27 s on 4 vCPUs (AMD EPYC).", "Together these used 42 vCPU-minutes."]}}